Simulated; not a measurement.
{"formula": "Ti5MoFe4", "space_group": "P4/mmm", "property": "orbital make-up of the electronic states", "method": {"name": "r²SCAN, with Löwdin's projections of the states", "program": "our DFT code", "known_error": "In our tests on 61 crystals, our DFT code and VASP agreed within 0.05 eV on a centre and 1 point on a share nine times in ten, but another choice of orbitals often changes a share by 10 to 60% of itself, and typically moves a centre by 0.1 eV, or by 0.3 for an early metal's d and 0.7 for a metal's p."}, "notes": ["Our DFT code projects the states on free atoms' orbitals, made orthogonal by Löwdin's method, and our own script averages over energy, so counts and shares are approximate.", "A shell's centre is the mean energy of the middle 80% of its filled states, over all its element's atoms, and its marks are the means around their 10% and 90% points. Its count includes its share of the bonds, so a formally empty shell has one too.", "Energies are from the Fermi level, and states are counted down to −12 eV, or −17 for Ti 3d and Mo 4d. A shell may have gaps between its marks, so its centre is a mean and needn't be a level. Weight in a distant band can pull a mark far out, and the centre too.", "Densities of states are of both spins, and are converged to about 5%, except beside narrow peaks and in dips. Those at the Fermi level are averaged over about 0.1 eV, so beside a steep edge they take in its tail.", "The rest of the states lies in shells that aren't named, such as most elements' outer s, or in no orbital, as between the atoms. Most metals' empty p shells aren't projected on, so their neighbours' counts and shares take in part of that weight.", "The remaining notes are on the crystal's structure and ground state.", "r²SCAN puts the magnetic metals Cr, Fe and Co too low in energy beside many of their compounds, so one that has been made can seem unstable, most of all where that element is among its competing phases."], "values": {"filled_shells": {"Ti 3d": {"electrons_per_atom": 2.9, "centre_eV": -2.2, "lower_mark_eV": -3.7, "upper_mark_eV": -0.8}, "Mo 4d": {"electrons_per_atom": 5.5, "centre_eV": -2.07, "lower_mark_eV": -3.7, "upper_mark_eV": -0.5}, "Fe 3d": {"electrons_per_atom": 7.0, "centre_eV": -1.91, "lower_mark_eV": -3.2, "upper_mark_eV": -1.0}}, "states_at_the_fermi_level_per_eV_per_atom": 0.45, "mean_states_per_eV_per_atom_in_ranges_from_the_fermi_level": {"−1.5 to 0 eV": 1.17, "−0.3 to 0 eV": 0.42, "0 to 0.3 eV": 0.5, "0 to 1.5 eV": 1.15}, "shares_at_the_fermi_level_percent": {"Ti 3d": 34, "Mo 4d": 29, "Fe 3d": 20, "the rest": 17}, "states_at_the_fermi_level_per_eV_per_atom_of_its_element": {"Ti 3d": 0.31, "Mo 4d": 1.3, "Fe 3d": 0.23}}, "structure": {"cell": {"a": 2.969, "c": 15.11}, "sites": [["Ti", "1a", 0, 0, 0], ["Ti", "2g", 0, 0, 0.194], ["Ti", "2g", 0, 0, 0.3881], ["Mo", "1d", 0.5, 0.5, 0.5], ["Fe", "2h", 0.5, 0.5, 0.0965], ["Fe", "2h", 0.5, 0.5, 0.2897]], "relaxed_in": "r²SCAN", "starting_structure": "a calculated one from the Alexandria database"}, "ground_state": {"method": "r²SCAN", "program": "our DFT code", "energy_above_hull_meV_per_atom": 45, "magnetic_order": "none"}, "notes_on_the_results": {"notes": ["Within 1.5 eV of the Fermi level the density of states, per eV and atom and averaged over about 0.1 eV, is highest (2.54) at −1.30 eV. It stays above half of that from −2.38 to −0.88 eV, which reaches beyond those 1.5 eV. Within 1.5 eV of the Fermi level it is lowest (0.33) at +0.35 eV."]}, "run_times": {"this_property": ["Our DFT code, r²SCAN single point with density of states (10 atoms, 432 k-points, 2,420-point k-mesh for the density of states): 20 s on 16 vCPUs (AMD EPYC)."]}}